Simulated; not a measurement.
{"formula": "VW4Cr", "space_group": "P4/mmm", "property": "Bader charges", "method": {"name": "r²SCAN, with Bader's analysis of the density", "program": "our DFT code", "known_error": "In our tests on over 100 crystals, our DFT code's and VASP's mean charges of an element differed by 0.01 e in the median, and by about 0.3 e at most, in perchlorates, where our DFT code's match a calculation with all the electrons."}, "notes": ["Sites are numbered by element in the order of the structure's list, and are given only where an element's atoms differ by 0.05 e or more.", "A Bader charge is not an oxidation state: in a salt it's usually smaller, and in an alloy it also counts how the atoms share the space.", "Our own script averages the atoms' charges, and gives any maximum of the density on a bond between two like atoms of a non-metal or metalloid to those atoms.", "Electrons between the atoms, as in an electride, count as an atom's unless the density has a maximum there.", "The values leave out spin–orbit coupling.", "The remaining notes are on the crystal's structure and ground state.", "r²SCAN puts the magnetic metals Cr, Fe and Co too low in energy beside many of their compounds, so one that has been made can seem unstable, most of all where that element is among its competing phases."], "values": {"mean_charges_e": {"V": 0.79, "W": -0.27, "Cr": 0.28}, "charges_of_unlike_sites_e": {"W1": -0.16, "W2": -0.38}, "mean_basin_volumes_Å3": {"V": 10.0, "W": 16.8, "Cr": 11.0}}, "structure": {"cell": {"a": 3.089, "c": 9.245}, "sites": [["V", "1a", 0, 0, 0], ["W", "2g", 0, 0, 0.339], ["W", "2h", 0.5, 0.5, 0.1656], ["Cr", "1d", 0.5, 0.5, 0.5]], "relaxed_in": "r²SCAN", "starting_structure": "a calculated one from the Alexandria database"}, "ground_state": {"method": "r²SCAN", "program": "our DFT code", "energy_above_hull_meV_per_atom": 82, "magnetic_order": "none"}, "run_times": {"this_property": ["Our DFT code, r²SCAN single point with Bader charges (6 atoms, 968 k-points): 27 s on 4 vCPUs (AMD EPYC)."]}}